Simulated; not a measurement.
{"formula": "Ba4CaNb3O12", "space_group": "Im-3m", "property": "magnetic ground state among collinear orders", "method": {"name": "r²SCAN", "program": "dft", "known_error": "On oxides and halides that come out as metals without a U in our tests, it told rightly whether a magnet has a net moment or is an antiferromagnet in 25 of 44, and gave moments to 32 of 38 that have no magnetic order. Its competing phases and elements may have used any of our builds. Put on one zero, their energies agreed within 0.13 meV per atom in nine of ten, but about one magnetic run in fifty ended in another state."}, "notes": ["The moments are spins alone, and a site's is that within a sphere whose radius is about 0.4 of its atom's shortest bond.", "The polarisation is averaged over about 0.1 eV.", "Without a U, r²SCAN can turn an insulating oxide or halide with moments into a metal.", "r²SCAN can give a metal moments that are too large, or that the real one lacks, and can choose the wrong order."], "caution": "Some of these results are doubtful; see the notes after them.", "structure": {"cell": {"a": 8.328}, "sites": [["Ba", "8c", 0.25, 0.25, 0.25], ["Ca", "2a", 0, 0, 0], ["Nb", "6b", 0, 0.5, 0.5], ["O", "12d", 0.25, 0, 0.5], ["O", "12e", 0.2687, 0, 0]], "relaxed_in": "r²SCAN", "starting_structure": "a calculated one from the Alexandria database"}, "values": {"magnetic_order": "ferromagnetic", "kind_of_order_is_decided_in_this_method": false, "net_moment_μB_per_formula_unit": 0.92, "magnetisation_T": 0.037, "site_moments_μB": {"Nb": 0.13}, "spin_polarisation_at_fermi_level_percent": 67, "list_of_orders": [{"order": "parallel spins", "energy_meV_per_magnetic_atom": -4.8}, {"order": "no moments", "energy_meV_per_magnetic_atom": 0}]}, "ground_state": {"method": "r²SCAN", "program": "dft", "energy_above_hull_meV_per_atom": 35}, "notes_on_the_results": {"notes": ["By their coarse meshes of k-points, the list's energies can be several meV off.", "The magnetic order is undecided, since the lowest states are too close to rank with confidence. One of them has no moments, and the values are for another. The pairs that O bridges at over 140° are Nb–O–Nb at 4.16 Å (180°).", "No state is clearly lower than this one, of those found from five collinear starts. The list's distances and energies, per Nb, are from rougher runs with fewer k-points, on the structure relaxed from parallel spins. With the full k-points, and relaxed only where that promised a gain, the best other state lies 2.4 meV per Nb higher. One rougher run, whose opposed spins are slight within the atomic spheres, ended 1.6 meV per Nb above parallel spins, and isn't counted among the other states.", "The ground state's Fermi level lies about 0.4 eV above a gap of about 3.0 eV, with 1 electron between them for every 20 atoms. A functional without exact exchange, or a high symmetry, can spread out a carrier that the real crystal traps. It isn't a half-metal: the minority spin has a gap of 3.31 eV, but the Fermi level lies 0.07 eV above it."]}}